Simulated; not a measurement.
{"formula": "LaCo9Si4", "space_group": "I4/mcm", "property": "electric field gradients and quadrupole couplings", "method": {"name": "r²SCAN", "program": "dft", "known_error": "In our tests on 74 crystals, none a known magnet or with a U, 83 quadrupole couplings lay typically 10% from the measured ones, but small ones can be far off, and in four salts with nearly degenerate d orbitals Fe's Mössbauer splittings were mostly 1.6 to 3 times too large."}, "notes": ["The gradients are for atoms at rest. Vzz is the tensor's principal value of largest size. A coupling is the size of eQVzz/h, for the isotope's tabulated quadrupole moment Q (Stone, IAEA, INDC(NDS)-0833, 2021). A site's number counts its element's sites in the structure's order.", "The gradients are those of the magnetic state, whose order, uneven filling of the orbitals or slight distortion can give a site a gradient or an asymmetry that the structure's symmetry forbids. Where it makes a site's atoms differ, the largest is given. An NQR line leaves out the hyperfine field of that order, which would split it.", "The remaining notes are on the crystal's structure and ground state.", "r²SCAN can give a metal moments that are too large, or that the real one lacks, and can choose the wrong order."], "caution": "Some of these results are doubtful; see the notes after them.", "structure": {"cell": {"a": 7.725, "c": 11.616}, "sites": [["La", "4a", 0, 0, 0.25], ["Co", "4d", 0, 0.5, 0], ["Co", "16k", 0.0676, 0.1972, 0], ["Co", "16l", 0.1272, 0.6272, 0.3201], ["Si", "16l", 0.1674, 0.6674, 0.1236]], "relaxed_in": "r²SCAN", "starting_structure": "a calculated one from the Materials Project"}, "values": {"sites": {"La": {"Vzz_1e21_V_per_m2": 2.71, "asymmetry": 0.0, "isotope": "139La", "quadrupole_coupling_size_MHz": 13.5, "highest_NQR_line_MHz": 2.89}, "Co1": {"Vzz_1e21_V_per_m2": -4.75, "asymmetry": 0.09, "Vzz_axis": "at right angles to c", "isotope": "59Co", "quadrupole_coupling_size_MHz": 48.2, "highest_NQR_line_MHz": 10.3}, "Co2": {"Vzz_1e21_V_per_m2": -2.86, "asymmetry": 0.66, "Vzz_axis": "at right angles to c", "isotope": "59Co", "quadrupole_coupling_size_MHz": 29.0, "highest_NQR_line_MHz": 5.93}, "Co3": {"Vzz_1e21_V_per_m2": 5.06, "asymmetry": 0.12, "Vzz_axis": "at 67° to its shortest bond (to Si)", "isotope": "59Co", "quadrupole_coupling_size_MHz": 51.4, "highest_NQR_line_MHz": 11.0}, "Si": {"Vzz_1e21_V_per_m2": -1.79, "asymmetry": 0.35}}}, "ground_state": {"method": "r²SCAN", "program": "dft", "energy_above_hull_meV_per_atom": 0, "magnetic_order": "ferromagnetic"}, "notes_on_the_results": {"notes": ["By Löwdin's projections, Co1's d orbitals hold 7.91 electrons, and dxy + dx²−y² − (dxz + dyz)/2 − dz² is −0.26, with z along the axis of Vzz; Co2's d orbitals hold 7.79 electrons, and dxy + dx²−y² − (dxz + dyz)/2 − dz² is −0.03, with z along the axis of Vzz; Co3's d orbitals hold 7.95 electrons, and dxy + dx²−y² − (dxz + dyz)/2 − dz² is +0.11, with z along the axis of Vzz. These counts move charge from anions to cations, so they compare only between sites with like neighbours, and to about 0.03 electron. A positive imbalance makes Vzz more positive, but uneven p orbitals, which aren't counted, often outweigh it.", "At La and Si, a coarser mesh of k-points may change the gradient by up to a quarter, or by 0.04 × 10²¹ V/m² where it is small."]}, "run_times": {"this_property": ["r²SCAN single point with electric field gradients, 2 runs (28 atoms, spin-polarised): 53 s (144 k-points) and 85 s (7×7×7 k-mesh) on 16 vCPUs (AMD EPYC).", "r²SCAN single point (28 atoms, 245 k-points, spin-polarised): 79 s on 16 vCPUs (AMD EPYC).", "Together these used 58 vCPU-minutes."]}}